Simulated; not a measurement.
{"formula": "Ba2Cr3As2O2", "space_group": "I4/mmm", "property": "magnetic ground state among collinear orders", "method": {"name": "r²SCAN", "program": "dft", "known_error": "On metals of V to Ni other than oxides and halides in our tests, it told rightly whether a magnet has a net moment or is an antiferromagnet in 82 of 96, made strong magnets' net moments 14% too large on average, and gave moments to 13 of 22 that have no magnetic order."}, "notes": ["The moments are spins alone, and a site's is that within a sphere whose radius is about 0.4 of its atom's shortest bond.", "A label such as Cr1 counts that element's sites, in the structure's order.", "r²SCAN can give a metal moments that are too large, or that the real one lacks, and can choose the wrong order.", "r²SCAN's large moments on Cr made several metals' volumes over 5% too large in our tests.", "r²SCAN puts the magnetic metals Cr, Fe and Co too low in energy beside many of their compounds, so this crystal's energy above the hull may be too high."], "caution": "Some of these results are doubtful; see the notes after them.", "structure": {"cell": {"a": 4.089, "c": 20.634}, "sites": [["Ba", "4e", 0, 0, 0.4109], ["Cr", "2a", 0, 0, 0], ["Cr", "4d", 0, 0.5, 0.25], ["As", "4e", 0, 0, 0.1768], ["O", "4c", 0, 0.5, 0]], "relaxed_in": "r²SCAN", "starting_structure": "a calculated one from the Open Quantum Materials Database"}, "values": {"magnetic_order": "antiferromagnetic", "kind_of_order_is_decided_in_this_method": true, "net_moment_μB_per_formula_unit": 0.0, "site_moments_μB": {"Cr1": [2.91, -2.91], "Cr2": [3.13, -3.13], "O": [0.03, -0.03]}, "list_of_orders": [{"order": "the ground state's order (spins opposed in all of the Cr2–Cr2 pairs at 2.91 Å, none of the Cr1–Cr1 pairs at 4.11 Å and half of the Cr1–Cr2 pairs at 5.51 Å)", "energy_meV_per_magnetic_atom": -140}, {"order": "spins opposed in half of the Cr2–Cr2 pairs at 2.91 Å, half of the Cr1–Cr1 pairs at 4.11 Å and 3/4 of the Cr1–Cr2 pairs at 5.51 Å", "energy_meV_per_magnetic_atom": -111}, {"order": "spins opposed in half of the Cr2–Cr2 pairs at 2.91 Å, half of the Cr1–Cr1 pairs at 4.11 Å and 1/4 of the Cr1–Cr2 pairs at 5.51 Å", "energy_meV_per_magnetic_atom": -91}, {"order": "spins opposed in half of the Cr2–Cr2 pairs at 2.91 Å, all of the Cr1–Cr1 pairs at 4.11 Å and half of the Cr1–Cr2 pairs at 5.51 Å", "energy_meV_per_magnetic_atom": -73}, {"order": "parallel spins", "energy_meV_per_magnetic_atom": 0}]}, "ground_state": {"method": "r²SCAN", "program": "dft", "energy_above_hull_meV_per_atom": 17}, "notes_on_the_results": {"notes": ["By their coarse meshes of k-points, the list's energies can be several meV off.", "Spins are opposed in all of the Cr2–Cr2 pairs at 2.89 Å and in none of the Cr1–Cr1 pairs at 4.09 Å. The spins form alternating (100) layers, 2.0 Å apart. The pairs that O bridges at over 140° are Cr–O–Cr at 4.09 Å (180°), all parallel.", "This is the lowest state found from eight collinear starts. The list's distances and energies, per Cr, are from rougher runs with fewer k-points, on the structure relaxed from parallel spins. With the two compared states relaxed and with the full k-points, this state lies 165 meV per Cr below parallel spins. The list leaves out further states, from −56 up."]}}